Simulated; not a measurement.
{"formula": "CsMn(CN)3", "space_group": "Fm-3m", "property": "lattice thermal conductivity", "of": {"temperature_K": 600}, "method": {"name": "the phonons' Boltzmann equation with three-phonon, four-phonon and isotope scattering but none by electrons or spins, and wave-like tunnelling between branches, on forces from r²SCAN", "program": "The DFT code, and phono3py 4.13, with our own scripts for the force constants, the four-phonon rates and the isotopes' scattering", "known_error": "In our test on six metals, against the lattice's part in published calculations that have the electrons' scattering, three came within 15% and three were about 2 to 4 times too high, and four carbides and nitrides that we checked for their high values were 4 to 9 times too high. Our first tests had four-phonon rates from the quartic constants alone. With this record's method, on r²SCAN's or r²SCAN+rVV10's forces from the DFT code, 68 crystals' conductivities near 300 K lay a median of 12% above their measured values, and missed them by a factor of 1.3 on average. Most of those have no molecular ion. With these four-phonon rates, θ-TaN's comes out at half its measured value."}, "notes": ["The conductivity is a mean over directions, for the perfect lattice as it is at 0 K, whether or not that survives to this temperature.", "The force constants were fitted to the forces in 40 randomly displaced supercells, without the long-range forces of Born charges, which need a gap.", "The forces are those of the ferromagnetic state that was calculated, at 0 K. Heat that the spins carry is left out, and so is their scattering of phonons. That scattering would lower the lattice's part, above all where the spins are disordered.", "In r²SCAN the crystal has no gap, or one of under 0.1 eV. Heat that electrons carry, which is most of a good metal's, is left out, and so is their scattering of phonons. In our test, InAs, InSb and black phosphorus, whose calculated gaps are under 0.1 eV, came within 13% of their measured conductivities. Cu, TiC and θ-TaN came within 15% of the lattice's part in published calculations that have that scattering, but W was 4 times as high. Al was about 2 to 3.5 times as high as published even without it. TiN, HfN, TaC and NbC, which were checked for their high values, were 4 to 9 times as high as published lattice parts.", "The strongest bonds set the cubic forces' share, which says little of a loosely held atom.", "The carriers' medians are weighted by the heat that each mode carries, and that of the free path needn't be the product of the other two. These medians follow whichever modes still carry the heat, so more scattering can raise them.", "Branches are counted from the lowest at each wavevector.", "The phonons' mesh has 343 wavevectors, and a listed mode's share of the heat is that of all its equivalent wavevectors together. The modes nearest Γ also stand for the longer waves that the mesh misses, so their shares, and those of the lowest frequencies, depend on the mesh. The four-phonon rates are sampled at random, so the lifetime and share of a mode that is scattered mostly that way can be far off.", "Tunnelling between branches is in the conductivity, and is left out of the shares of the heat and of the medians.", "The heat capacity and the diffusivity too are the vibrations' alone.", "The supercells' electrons are smeared by 0.2 eV, which weakens any anomaly that comes from the Fermi surface.", "Wavevectors q are in the reciprocal axes of the conventional cell.", "The remaining notes are on the crystal's structure and ground state.", "Without a U, r²SCAN can turn an insulating salt or complex with moments into a metal.", "r²SCAN can give a metal moments that are too large, or that the real one lacks, and can choose the wrong order."], "caution": "Some of these results are doubtful; see the notes after them.", "values": {"conductivity_W_per_m_K": 2.4, "isotopically_pure_conductivity_W_per_m_K": 2.4, "conductivity_in_100_nm_grains_W_per_m_K": 2.3, "frequency_below_which_heat_is_carried_in_100_nm_grains_cm-1": {"50%": 130, "90%": 350}, "percent_of_heat_by_the_lowest_three_branches_in_100_nm_grains": 11, "lattice_thermal_diffusivity_mm2_per_s": 1.1, "isochoric_heat_capacity_MJ_per_m3_K": 2.2, "heat_carriers": {"median_free_path_nm": 3.5, "median_speed_km_per_s": 3.9, "median_lifetime_ps": 0.78, "percent_of_heat_capacity_that_carries_half_the_heat": 4.9}, "frequency_below_which_heat_is_carried_cm-1": {"50%": 125, "90%": 345}, "percent_of_heat_by_frequency_cm-1": {"0 to 100": 27, "100 to 150": 33, "150 to 200": 10, "200 to 250": 11, "250 to 300": 5, "300 to 350": 4, "350 to 400": 4, "400 to 450": 3, "over 450": 3}, "percent_of_heat_by_branch": {"1": 6, "2": 5, "3": 1, "4": 0, "5": 0, "6": 0, "7 to 48": 87}, "modes_that_carry_the_most_heat": [{"branch": 9, "at": "q = (6/7, 2/7, 0)", "equivalent_wavevectors": 24, "frequency_cm-1": 115, "speed_km_per_s": 7.6, "lifetime_ps": 0.91, "percent_of_heat": 3.5}, {"branch": 8, "at": "q = (4/7, 2/7, 0)", "equivalent_wavevectors": 24, "frequency_cm-1": 110, "speed_km_per_s": 7.1, "lifetime_ps": 0.92, "percent_of_heat": 3.1}, {"branch": 8, "at": "q = (5/7, 3/7, 1/7)", "equivalent_wavevectors": 48, "frequency_cm-1": 120, "speed_km_per_s": 5.7, "lifetime_ps": 0.7, "percent_of_heat": 3.1}, {"branch": 7, "at": "q = (5/7, 3/7, 1/7)", "equivalent_wavevectors": 48, "frequency_cm-1": 84, "speed_km_per_s": 5.8, "lifetime_ps": 0.6, "percent_of_heat": 2.7}, {"branch": 10, "at": "q = (5/7, 1/7, 1/7)", "equivalent_wavevectors": 24, "frequency_cm-1": 130, "speed_km_per_s": 6.3, "lifetime_ps": 0.88, "percent_of_heat": 2.4}, {"branch": 12, "at": "q = (3/7, 1/7, 1/7)", "equivalent_wavevectors": 24, "frequency_cm-1": 141, "speed_km_per_s": 6.7, "lifetime_ps": 0.74, "percent_of_heat": 2.2}, {"branch": 11, "at": "q = (6/7, 4/7, 0)", "equivalent_wavevectors": 24, "frequency_cm-1": 152, "speed_km_per_s": 6.4, "lifetime_ps": 0.78, "percent_of_heat": 2.2}, {"branch": 9, "at": "q = (6/7, 2/7, 2/7)", "equivalent_wavevectors": 24, "frequency_cm-1": 124, "speed_km_per_s": 6.1, "lifetime_ps": 0.85, "percent_of_heat": 2.2}], "heat_capacity_weighted_anharmonic_linewidth_percent_of_frequency": 4.0, "that_linewidth_without_four_phonon_scattering_percent": 1.9, "cubic_forces_at_classical_thermal_displacements_percent_of_harmonic": 21, "four_phonon_percent_of_heat_carrying_phonons_scattering": 34, "tunnelling_percent_of_conductivity": 22}, "structure": {"cell": {"a": 10.053}, "sites": [["Cs", "8c", 0.25, 0.25, 0.25], ["Mn", "4a", 0, 0, 0], ["Mn", "4b", 0.5, 0.5, 0.5], ["C", "24e", 0.1902, 0, 0], ["N", "24e", 0.3071, 0, 0]], "relaxed_in": "r²SCAN", "starting_structure": "a measured one from the Crystallography Open Database"}, "ground_state": {"method": "r²SCAN", "program": "dft", "energy_above_hull_meV_per_atom": 95, "magnetic_order": "ferromagnetic"}, "notes_on_the_results": {"notes": ["The isotopes' scattering is by Tamura's formula, with each atom's density of modes from our own sum over 20,833 wavevectors, in place of phono3py's widths.", "The four-phonon rates are our own sum of the golden rule. Beside the quartic constants, their amplitude has the cubic ones in second order, which cancel much of the quartic term where stiff bonds swing. Here four-phonon scattering still gives much of the mean linewidth. Small errors in the fitted constants can spoil that cancellation, so the linewidth may be too high, and the conductivity too low.", "Resonances, which the three-phonon rates already count, are subtracted from the four-phonon ones, and a rate that then falls below zero is set to zero.", "The conductivity may not be converged, since in the relaxation-time approximation it changes by 14% between a coarser mesh of phonons and this one.", "The conductivity would be 50% higher without four-phonon scattering, and 1% lower in the relaxation-time approximation.", "Our own correction for the longest sound waves, which phono3py's mesh samples poorly, gives 3% of the conductivity.", "The grains' walls are taken to scatter every phonon. The conductivity in grains includes 0.52 W/(m K) of tunnelling, which was calculated again with the walls' scattering added to the modes' widths.", "Tunnelling isn't calculated again for the mean values without four-phonon scattering and with one isotope of each element, but is held at 0.52 W/(m K).", "By the fitted force constants, the lowest optical mode at Γ is 50 cm⁻¹, with 100% of its kinetic energy on Cs; and the lowest mode of the waves that double the cell, at X, is 43 cm⁻¹, moving the atoms mostly across the wavevector, with 99% of its kinetic energy on Cs. A mode can be low because its atoms are heavy, so these shares needn't show which atom is held most loosely.", "The fitted force constants give no imaginary phonon.", "Its harmonic spectrum, by frozen waves, isn't settled, since shifts of the atoms by about 0.003 Å changed the energy or the moments by more than harmonic forces allow. So its stability isn't known, and the same may have spoilt the numbers here.", "The remaining notes are on the crystal's structure and ground state.", "Its volume ends 15% smaller than in the measured structure from which it began, which is beyond the usual error.", "An atom of Mn has a shortest bond of 1.94 Å, against 2.19 in the starting structure. So it may have ended in a lower spin state than the real crystal's, and then the structure, moments and gap aren't the real one's."]}, "run_times": {"this_property": ["Drawing of randomly displaced supercells: 1 s on 4 vCPUs (AMD EPYC).", "r²SCAN single point, 44 runs (spin-polarised): from 64 s (48 atoms, 32 k-points) to 14 min (80 atoms, 50 k-points) on 16 vCPUs, summing to 2.4 h.", "phono3py and our own script, phonon Boltzmann transport with three-phonon scattering and randomly sampled four-phonon processes, after a fit of force constants to given forces (16 atoms, 343 three-phonon q-points): 18 min on 16 vCPUs (AMD EPYC).", "Together these used 42 vCPU-hours."]}}